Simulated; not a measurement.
{"formula": "Bi2TeO6", "space_group": "P2_1/c", "property": "point defect", "of": {"defect": "O vacancy", "site": ["O", "4e", 0.1354, 0.0913, 0.2248]}, "method": {"name": "DD-RSH-CAM supercell at one k-point, with the atoms held where r²SCAN left them after a search in PBEsol, and corrected for its size", "program": "VASP 6.6.1, with our DFT code for the band gap and the permittivities, and pydefect 0.10.1 for the correction", "known_error": "Seven anion vacancies' levels were 0.2 eV from measured ones on average."}, "notes": ["Only the nearest neighbours are listed, so longer bonds may be left out.", "In our tests on nine oxides of Zn, Cd or main-group metals, DD-RSH-CAM's gap was always wider than the measured one, by 0.7 eV on average. So this gap may be too wide, and levels may lie nearer one edge or both than is given.", "The remaining notes are on the crystal's structure and ground state.", "With spin–orbit coupling a gap in r²SCAN is usually too narrow, so it needn't be nearer the real one than the gap without."], "caution": "Some of these results are doubtful; see the notes after them.", "values": {"host_band_gap_eV": 6.09, "stable_charges": [2, 0], "further_charges_may_be_stable": true, "transition_levels": [{"charges": "+2/0", "above_valence_band_eV": 2.95, "below_conduction_band_eV": 3.14}]}, "structure": {"cell": {"a": 5.453, "b": 6.813, "c": 9.426, "beta": 123.48}, "sites": [["Bi", "4e", 0.2901, 0.1055, 0.7693], ["Te", "2a", 0, 0, 0], ["O", "4e", 0.1354, 0.0913, 0.2248], ["O", "4e", 0.2648, 0.7799, 0.0977], ["O", "4e", 0.3117, 0.1455, 0.0067]], "relaxed_in": "r²SCAN", "starting_structure": "a calculated one from the Open Quantum Materials Database"}, "ground_state": {"method": "r²SCAN", "program": "our DFT code", "energy_above_hull_meV_per_atom": 27, "magnetic_order": "none"}, "notes_on_the_results": {"notes": ["Charges from +2 to 0 were calculated, in a supercell of 72 atoms whose images lie 10.9 Å apart. There, at one mean-value k-point, away from Γ, VASP relaxed ten defect structures with PBEsol, and then, with r²SCAN, the best at each charge that the defect held. A relaxation stops, often at its first step in the second functional, once it is predicted to gain under 4 meV more in the first or 8 meV in the second, and that gain is counted. One that runs out of steps may have up to 50 meV left. The size correction (after Kumagai and Oba) uses a static permittivity of 11.3 to 17.4 by axis. Of three sites it is on the one that is lowest at a charge of +2, by 0.04 and 0.47 eV in PBEsol. Its other charges were started only there, and on another site its levels may differ.", "VASP then ran DD-RSH-CAM on three of the defect's structures and on the perfect cell, with the atoms held. Those are the states that were stable in r²SCAN or might become so, and the hybrid hasn't tested any other charge. The valence-band top is the perfect cell's highest level, moved by r²SCAN's step from its k-point to the true top, and the gap of 6.1 eV is DD-RSH-CAM's by our DFT code. These values leave out spin–orbit coupling, which narrows the ground state's gap by 0.40 eV. DD-RSH-CAM's share of exact exchange falls from 100% at short range to 24% at long range, which is the inverse of the crystal's electronic permittivity, and is half way between at 0.4 Å.", "As the Fermi level rises through the gap, the defect's charge goes from +2 to 0. (+2/0) lies 2.95 eV above the valence-band top and 3.14 eV below the conduction-band bottom. It takes more than one electron at once, but there the charge +1 lies 0.04 eV higher, so near that a negative U isn't shown. No negative state was found to be stable in the gap.", "Counting from the valence-band top, the study from r²SCAN's energies, in HSE06's gap of 4.9 eV, has (+2/0) at 2.18 eV. That puts (+2/0) 2.73 eV below HSE06's conduction-band bottom.", "At a charge of +2, one O atom nearby moves 1.4 Å, to lie between two empty sites, and then has 1 Te at 1.86 Å. At a charge of 0, its nearest Te (at first 1.92 Å away) moves about 0.25 Å inwards, and its nearest Bi (at first 2.18 Å away) moves about 0.4 Å outwards.", "At a charge of +2, DD-RSH-CAM leaves a force of 1.4 eV/Å, net of any in the perfect cell, on an atom, so that state might gain up to some tenths of an eV by relaxing.", "No run was made at a negative charge, since the search stops where PBEsol shows no level of the defect's own for more electrons, so such a state isn't ruled out.", "The remaining notes are on the crystal's structure and ground state.", "The crystal's relaxation moved far from the starting structure.", "The crystal lies 27 meV per atom above another structure of this formula, one from our own calculations in space group P2_1/c too but with its atoms arranged differently.", "Another structure of this formula, one from the Materials Project in space group Cmce, lies 19 meV per atom below the crystal.", "Without spin–orbit coupling, a wide gap in r²SCAN of an oxide of Bi is typically within about 10% of the measured edge of absorption."]}, "run_times": {"this_property": ["Our DFT code, r²SCAN DFPT permittivity and Born charges with their ground state (18 atoms, 36 k-points, further k-points of its own for the field's response): 15 s on 16 vCPUs (AMD EPYC).", "Our DFT code, RPA@r²SCAN dielectric matrix at one q-point with its ground state (18 atoms, 2 k-points, 1,218 empty bands, 150 eV screening cutoff): 30 s on 16 vCPUs (Intel Xeon).", "Our DFT code, DD-RSH-CAM single point (18 atoms, 24 k-points): 70 s on 16 vCPUs (AMD EPYC).", "Our DFT code, DD-RSH-CAM's screened stand-in single point with band energies (18 atoms, 24 k-points, bands at 3 k-points): 1.8 min on 16 vCPUs (AMD EPYC).", "Our DFT code, r²SCAN single point (18 atoms, 36 k-points): 10 s on 4 vCPUs (AMD EPYC).", "Our DFT code, HSE06 single point with band energies (18 atoms, 24 k-points, bands at 3 k-points): 87 s on 16 vCPUs (AMD EPYC).", "Our DFT code, r²SCAN single point with band energies (18 atoms, 72 k-points, bands at 4 k-points): 21 s on 4 vCPUs (AMD EPYC).", "Our DFT code, r²SCAN DFPT Γ-point phonons, permittivity and Born charges with their ground state (18 atoms, 36 k-points, further k-points of its own for the field's response): 46 s on 16 vCPUs (AMD EPYC).", "pydefect, finite-size charge corrections, 10 runs: 2 to 3 s each on 4 vCPUs, summing to 23 s.", "Its runs, timed or not, include those on the perfect crystal, and the semilocal search for the defect's structures."]}}